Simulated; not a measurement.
{"formula": "Pb2UCl8", "space_group": "C2/m", "property": "effective masses", "method": {"name": "r²SCAN+rVV10 without spin–orbit coupling or phonons, as the bare bands' conductivity masses, averaged over each edge's carriers at 300 K", "program": "The DFT code and BoltzTraP2 26.3.1"}, "notes": ["A carrier's mass is the harmonic mean over directions.", "The distance to the next band is the least at one k-point, among the states within 0.1 eV of the edge.", "A density-of-states mass is that of one band with both spins which would hold as many carriers.", "The moments are held in their order, which a real crystal may have lost at 300 K. Another order, even of nearly the same energy, can halve or double a heavy mass.", "Values are capped at 50 mₑ. A heavier mass is only rough, and the interpolation's noise can make it far too light.", "In reality an actinide's 5f bands are much changed by spin–orbit coupling and by correlation, which are left out, so the figures for any edge that is made of them are only a rough guide.", "Coordinates of k are in the reciprocal axes of the conventional cell.", "The remaining notes are on the crystal's structure and ground state.", "A partly filled 5f shell has several states in r²SCAN, and a calculation can end in one that is up to 0.1 eV per atom above the lowest, with another gap and another ranking of the magnetic orders. In our tests against measurement, r²SCAN bound uranium's fluorides and chlorides too strongly, by 0.06 to 0.24 eV per atom, and most at its highest valences.", "The ground state's moments on uranium are the spins alone, without the orbital moments that spin–orbit coupling brings. The real moments on uranium, and their order, may be quite different, or they may vanish.", "r²SCAN+rVV10 can choose the wrong magnetic order, or give one to a crystal that really has none."], "caution": "Some of these results are doubtful; see the notes after them.", "values": {"electron_mass_mₑ": 14, "electron_masses_by_direction_mₑ": {"at 8° from the normal to the bc plane": 8.8, "along b": 15, "at 8° from c": 32}, "electron_density_of_states_mass_mₑ": 10, "effective_density_of_conduction_states_at_300_K_per_cm3": 8.1e+20, "conduction_bottom_at": "zone-boundary point k = (1, 0, 0)", "distance_to_the_next_conduction_band_of_its_spin_eV": 0.0, "distance_to_the_conduction_bottom_of_the_other_spin_eV": 0.73, "hole_mass_mₑ": 42, "hole_masses_by_direction_mₑ": {"at 4° from c": 21, "at 4° from the normal to the bc plane": "over 50", "along b": "over 50"}, "hole_density_of_states_mass_mₑ": 11, "effective_density_of_valence_states_at_300_K_per_cm3": 9.7e+20, "valence_top_at": "zone-boundary point k = (1, 0, −0.5)", "distance_to_the_next_valence_band_of_its_spin_eV": 0.0, "distance_to_the_valence_top_of_the_other_spin_eV": 1.58}, "structure": {"cell": {"a": 12.155, "b": 9.11, "c": 6.19, "beta": 108.12}, "sites": [["Pb", "4i", 0.3464, 0, 0.5883], ["U", "2a", 0, 0, 0], ["Cl", "4i", 0.1246, 0, 0.7355], ["Cl", "4i", 0.4171, 0, 0.2021], ["Cl", "8j", 0.15, 0.1955, 0.2474]], "relaxed_in": "r²SCAN+rVV10", "starting_structure": "a calculated one from the Alexandria database"}, "ground_state": {"method": "r²SCAN+rVV10", "program": "dft", "energy_above_hull_meV_per_atom": 55, "magnetic_order": "ferromagnetic", "kind_of_order_is_decided_in_this_method": false}, "notes_on_the_results": {"notes": ["Holes, whose edge lies at the zone-boundary point k = (1, 0, −0.5): 20.7 mₑ at 4° from c, 71 at 4° from the normal to the bc plane and 120 along b, with a harmonic mean of 42.3. Their density-of-states mass, that of one band with both spins which would hold as many carriers as all their valleys do, is 11.4 mₑ. At the edge's own wavevector, the next band of its spin lies 0.10 eV lower. Among the states within 0.1 eV of the edge, that vertical distance falls to zero. The other spin's edge lies about 1.58 eV lower.", "HSE06 puts the conduction bottom at zone-boundary point k = (0.5, 0.5, 0), so the electrons' masses may differ from these.", "The gap of these bands, 1.15 eV, is well under HSE06's, 3.20, so their edges may be other states than the real ones, or have other shapes.", "The remaining notes are on the crystal's structure and ground state.", "The magnetic order is undecided, since the orders that were compared may have ended in different structures or states.", "r²SCAN puts the filled 5f levels of uranium too high and the empty ones too low, so the real gap may be much wider than r²SCAN's, as it was by 1.5 to 2 eV in our tests of three dioxides. The ground state leaves out spin–orbit coupling, which may narrow or close its gap.", "The electrons can settle in several states here, whose bands differ. The runs for r²SCAN+rVV10's bands were checked against the state that gives the energy, by their energy and their gap on its k-mesh.", "A further r²SCAN+rVV10 start on the same structure and k-points, with the DFT code's light search for a lower state, ended at the same energy. That search tries few states, and is no full test of this one's stability, so there may be a lower one, with other bands.", "The r²SCAN+rVV10 runs with spin–orbit coupling give no gap here, since they weren't set up from these bands."], "on_the_method": {"known_error": "We have no test on magnets or on bands as narrow as its electrons' and holes', whose masses depend strongly on the functional, and whose real carriers often hop as small polarons."}}, "run_times": {"this_property": ["r²SCAN+rVV10 single point with band energies, 5 runs (11 atoms, 126 k-points, spin-polarised): from 3.2 min (bands at 54 k-points) to 8.4 min (bands at 320 k-points) on 16 vCPUs (Intel Xeon), summing to 26 min.", "BoltzTraP2, band interpolation and Boltzmann transport (11 atoms, 5 bands, 277 irreducible k-points): 3 s on 16 vCPUs (AMD EPYC).", "Together these used 7.0 vCPU-hours."]}}